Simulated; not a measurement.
{"formula": "C14H42CdN4O16", "space_group": "C2", "property": "spin–orbit splittings at the band edges", "method": {"name": "r²SCAN with spin–orbit coupling", "program": "dft", "known_error": "In our tests on 11 semiconductors with no atom heavier than tellurium, r²SCAN's split-off energies were typically 5% under the measured ones (in Carrier and Wei, arXiv:cond-mat/0403409), while its gaps are usually too narrow, and its spin splittings have had only one test against measurement (Sakano et al., arXiv:1205.3005)."}, "notes": ["The bands, and so the gap, were made self-consistent with spin–orbit coupling, with no atom moved.", "Coordinates of k are in the reciprocal axes of the conventional cell.", "The remaining notes are on the crystal's structure and ground state.", "The gap in r²SCAN+rVV10 is typically 20 to 30% too narrow, by our tests."], "values": {"r²SCAN_gap_without_the_coupling_eV": 5.09, "r²SCAN_gap_with_the_coupling_eV": 5.09, "valence_top_at": "zone-boundary point k = (1, 0, 0)", "conduction_bottom_at": "Γ", "valence_spin_splitting_meV": 0, "valence_spin_splitting_coefficient_α_eV_Å": "under 0.05", "conduction_spin_splitting_meV": 0, "conduction_spin_splitting_coefficient_α_eV_Å": "under 0.05"}, "structure": {"cell": {"a": 14.964, "b": 10.366, "c": 7.905, "beta": 97.14}, "sites": [["N", "4c", 0.0062, 0.0058, 0.2784], ["N", "4c", 0.2186, 0.1218, 0.7885], ["H", "4c", 0.0048, 0.2443, 0.1366], ["H", "4c", 0.0078, 0.93, 0.6471], ["H", "4c", 0.0459, 0.2564, 0.3551], ["H", "4c", 0.0622, 0.319, 0.7208], ["H", "4c", 0.0651, 0.6496, 0.8102], ["H", "4c", 0.0707, 0.0342, 0.3142], ["H", "4c", 0.0804, 0.1105, 0.5781], ["H", "4c", 0.0625, 0.5353, 0.3059], ["H", "4c", 0.0963, 0.5374, 0.6965], ["H", "4c", 0.0792, 0.5011, 0.046], ["H", "4c", 0.0858, 0.7352, 0.5846], ["H", "4c", 0.1207, 0.802, 0.4294], ["H", "4c", 0.1541, 0.2889, 0.1315], ["H", "4c", 0.1777, 0.4365, 0.5112], ["H", "4c", 0.2039, 0.3684, 0.9673], ["H", "4c", 0.2225, 0.1438, 0.6627], ["H", "4c", 0.2194, 0.603, 0.966], ["H", "4c", 0.2621, 0.2361, 0.4169], ["H", "4c", 0.2404, 0.3857, 0.6761], ["H", "4c", 0.2422, 0.0924, 0.3963], ["H", "4c", 0.2578, 0.3705, 0.1795], ["Cd", "2a", 0, 0.9348, 0], ["C", "4c", 0.0147, 0.2411, 0.7348], ["C", "4c", 0.0574, 0.1112, 0.704], ["C", "4c", 0.1391, 0.0935, 0.8377], ["C", "4c", 0.1427, 0.4963, 0.1321], ["C", "4c", 0.1453, 0.7383, 0.096], ["C", "4c", 0.1924, 0.3731, 0.1008], ["C", "4c", 0.1999, 0.6151, 0.0938], ["O", "4c", 0.047, 0.5974, 0.7064], ["O", "4c", 0.0891, 0.7575, 0.9648], ["O", "4c", 0.1147, 0.8139, 0.55], ["O", "4c", 0.1235, 0.5003, 0.304], ["O", "4c", 0.1297, 0.0604, 0.9856], ["O", "4c", 0.1554, 0.8119, 0.2225], ["O", "4c", 0.195, 0.4495, 0.6334], ["O", "4c", 0.2155, 0.1729, 0.4318]], "relaxed_in": "r²SCAN+rVV10", "starting_structure": "a measured one from the Crystallography Open Database"}, "ground_state": {"method": "r²SCAN+rVV10", "program": "dft", "energy_above_hull_meV_per_atom": 79, "magnetic_order": "none"}, "notes_on_the_results": {"notes": ["Without the coupling, neither edge is a threefold level that lies clear of the other bands, so no split-off energy is given.", "Spins at the valence edge: the band's two branches lie within 1 meV of each other. Near the zone-boundary point k = (1, 0, 0) they have no splitting that is linear in k, or one with a coefficient under 0.05 eV Å. The fit gives about 0.023, which is too small to be resolved here.", "Spins at the conduction edge: the band's two branches lie within 1 meV of each other. Near Γ they have no splitting that is linear in k, or one with a coefficient under 0.05 eV Å.", "The remaining notes are on the crystal's structure and ground state.", "Its volume ends 5% smaller than in the measured structure from which it began. The calculation leaves out thermal and zero-point expansion."]}, "run_times": {"this_property": ["r²SCAN single point, 2 runs (77 atoms): 12 s (18 k-points) and 34 s (64 k-points) on 16 vCPUs (AMD EPYC).", "r²SCAN single point with band energies, 3 runs (77 atoms, 18 k-points): from 24 s (bands at 15 k-points) to 52 s (bands at 58 k-points) on 16 vCPUs (AMD EPYC), summing to 1.8 min.", "r²SCAN+SOC single point with band energies (77 atoms, 18 k-points, with a search for the band edges over many further k-points): 2.9 min on 16 vCPUs (AMD EPYC).", "Together these used 87 vCPU-minutes."]}}